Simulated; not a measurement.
{"formula": "Ca4GeSb", "space_group": "C2/c", "property": "relaxed structure and formation energy", "method": {"name": "r²SCAN", "program": "dft", "known_error": "On alloys and other crystals with few anions or none in our tests, it missed measured formation enthalpies by 0.05 eV per atom and volumes by 1.5% on average. Its competing phases and elements may have used any of our builds. Put on one zero, their energies agreed within 0.13 meV per atom in nine of ten, but about one magnetic run in fifty ended in another state."}, "notes": ["A learned potential took the relaxation's first steps, and DFT finished it. No distortion of lower symmetry was looked for, except any that an order of spins or orbitals brings, so the crystal may be unstable against one.", "The values with spin–orbit coupling rest on a further run, with no atom moved and the spins started along c. All the others leave it out.", "The hull is built from a list of measured and predicted phases of these elements, in the same method. Most of those were relaxed by a learned potential and then loosely by DFT, which in a few left the potential's cell as it was.", "The states at the Fermi level are averaged over about 0.1 eV.", "A label such as Ca1 counts that element's sites, in the structure's order.", "The formation energy is relative to fcc Ca, diamond Ge and rhombohedral Sb.", "Our list of phases has no other structure of this formula, so none was compared."], "caution": "Some of these results are doubtful; see the notes after them.", "values": {"formation_energy_eV_per_atom": -0.792, "energy_above_hull_meV_per_atom": 102, "cohesive_energy_eV_per_atom": 3.25, "band_gap_eV": 0.0, "states_at_fermi_level_per_eV_per_atom": 0.23, "unenhanced_sommerfeld_coefficient_mJ_per_K2_per_mol_of_atoms": 0.55, "density_g_per_cm3": 3.12, "volume_Å3_per_atom": 31.51, "magnetic_order": "ferromagnetic", "kind_of_order_is_decided_in_this_method": true, "net_moment_μB_per_formula_unit": 0.29, "formation_energy_with_spin_orbit_eV_per_atom": -0.792, "band_gap_with_spin_orbit_eV": 0.0, "states_at_fermi_level_with_spin_orbit_per_eV_per_atom": 0.2, "dimensions_of_bonding": 3, "is_polar": false, "nearest_neighbours_Å": {"Ca–Ge": 3.04, "Ca–Sb": 3.23}, "neighbours": {"Ca1": "2 Ge at 3.08 and 3.12 Å, 2 Sb at 3.27 and 3.28 Å and 8 Ca at 3.57 to 4.07 Å", "Ca2": "2 Ge at 3.04 and 3.05 Å, 2 Sb at 3.23 and 3.30 Å and 7 Ca at 3.57 to 3.94 Å", "Ge": "8 Ca at 3.04 to 3.12 Å", "Sb": "8 Ca at 3.23 to 3.30 Å"}, "shortest_distances_of_other_pairs_Å": {"Ge–Ge": 3.4}, "lowest_mixture_of_other_formulas": [{"formula": "Ca2Ge", "space_group": "Pnma", "share_of_atoms": 0.5, "formation_energy_eV_per_atom": -0.723, "structure_is_from": "the Materials Project"}, {"formula": "Ca2Sb", "space_group": "I4/mmm", "share_of_atoms": 0.5, "formation_energy_eV_per_atom": -1.063, "structure_is_from": "the Materials Project"}], "energy_above_that_mixture_meV_per_atom": 102}, "structure": {"cell": {"a": 9.576, "b": 13.727, "c": 6.807, "beta": 122.3}, "sites": [["Ca", "8f", 0.1171, 0.1757, 0.0963], ["Ca", "8f", 0.2068, 0.4373, 0.2829], ["Ge", "4e", 0, 0.9988, 0.25], ["Sb", "4e", 0, 0.6355, 0.25]], "relaxed_in": "r²SCAN", "before_relaxation": {"source": "a calculated one from the Alexandria database", "space_group": "C2/c", "cell": {"a": 9.609, "b": 13.767, "c": 6.858, "beta": 122.38}, "sites": [["Ca", "8f", 0.1164, 0.1748, 0.0941], ["Ca", "8f", 0.2078, 0.437, 0.2842], ["Ge", "4e", 0, 0.9989, 0.25], ["Sb", "4e", 0, 0.6352, 0.25]]}}, "notes_on_the_results": {"notes": ["DFT often gives a metal weak moments that the real one lacks, so this one's may not be real.", "Its electrons could fill whole bands, but these overlap the next by at least 0.81 eV."]}, "run_times": {"relaxation_and_ground_state": ["The learned potential PET-MAD, first guess at the structure, which DFT may not use (12 atoms): 15 s on 4 vCPUs (Intel Xeon).", "r²SCAN single point, 2 runs (12 atoms): 24 s (90 k-points, light settings) and 71 s (36 k-points, spin-polarised) on 4 vCPUs (Intel Xeon).", "r²SCAN single point, 10 runs (12 atoms): from 19 s to 65 s (both of those: 90 k-points, spin-polarised, light settings) on 16 vCPUs (Intel Xeon), summing to 7.3 min.", "r²SCAN relaxation, 2 runs (12 atoms, 120 k-points, 5 steps): 26 s and 63 s (spin-polarised) on 16 vCPUs (Intel Xeon).", "r²SCAN single point with band energies (12 atoms, 240 k-points, bands at 200 k-points, spin-polarised): 2.3 min on 16 vCPUs (Intel Xeon).", "r²SCAN single point with density of states (12 atoms, 60 k-points, 480-point k-mesh for the density of states, spin-polarised): 70 s on 16 vCPUs (Intel Xeon).", "r²SCAN+SOC single point with density of states (12 atoms, 60 k-points, 480-point k-mesh for the density of states): 3.6 min on 16 vCPUs (Intel Xeon).", "Together these used 4.4 vCPU-hours."]}}